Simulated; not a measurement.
{"formula": "Cu2GeS3", "space_group": "Cc", "property": "sound speeds, the Debye temperature, and rough estimates of the thermal conductivity", "method": {"name": "Christoffel's equation for sound, starting from the crystal as relaxed in PBE", "program": "dft", "run_in": "PBE", "by_quantity": ["Debye temperature, longitudinal speed of sound, transverse speed of sound: PBE, from the elastic constants"], "in_general": "The elastic constants, from strained cells in the ground state's own method, give the speeds and the Debye temperature. Cahill's model gives the conductivity of a glass, and Slack's formula a rough one for the crystal, with no scattering calculated and the anharmonicity guessed from Poisson's ratio. In our test on 51 measured crystals, with r²SCAN's elastic constants, Slack's was typically off by a factor of 2.6, either way. The ground state's own program gives the stresses. Our own scripts fit the elastic constants to them, and apply the published formulas."}, "values": {"longitudinal_sound_speed_of_a_polycrystal_in_km/s": 5.19, "shear_sound_speed_of_a_polycrystal_in_km/s": 2.79, "Debye_mean_of_the_sound_speeds_in_km/s": 3.08, "highest_sound_speed_in_any_direction_in_km/s": 5.62, "lowest_sound_speed_in_any_direction_in_km/s": 2.21, "acoustic_impedance_of_a_polycrystal_in_MRayl": 22.5, "Debye_temperature_from_the_elastic_constants_in_K": 344, "least_lattice_thermal_conductivity_at_300_K_by_Cahill's_model_in_W/(m_K)": 0.77, "lattice_thermal_conductivity_at_300_K_by_Slack's_formula_in_W/(m_K)": 3.4}, "structure": {"cell": {"a": 6.492, "b": 11.317, "c": 6.533, "beta": 109.2}, "sites": [["Cu", "4a", 0, 0.0839, 0], ["Cu", "4a", 0.007, 0.2518, 0.5], ["Ge", "4a", 0.0208, 0.4122, 0.0184], ["S", "4a", 0.3797, 0.0835, 0.1313], ["S", "4a", 0.3827, 0.2487, 0.6282], ["S", "4a", 0.3876, 0.4151, 0.1263]], "relaxed_in": "PBE", "starting_structure": "a calculated one from the Materials Project"}, "notes_on_the_results": {"notes": ["Sound, from the elastic constants by the DFT code's PBE: in a polycrystal 5.19 km/s lengthwise and 2.79 in shear, from a bulk modulus of 72.0 GPa, a shear modulus of 33.6 GPa and a density of 4.34 g/cm³. Its acoustic impedance is 22.5 MRayl.", "The three waves' speeds in km/s are 5.50, 2.99 and 2.50 along a; 5.47, 3.24 and 2.21 along b; 5.27, 2.87 and 2.52 along c. Over all directions they range from 2.21 to 5.62.", "Debye temperature: 344 K, from a mean speed of 3.08 km/s, which is over the single crystal's directions and weights the slowest waves most.", "Cahill's model gives 0.77 W/(m K) at 300 K for the conductivity that its lattice would have as a glass, which is roughly the least that it could have.", "Slack's formula gives 3.4 W/(m K) at 300 K, for 12 atoms in the primitive cell and a Grüneisen parameter of 1.76, which is only guessed from Poisson's ratio, 0.30. No scattering of phonons was calculated."]}, "run_times": {"this_calculation": ["PBE relaxation in a fixed cell for the elastic constants, 8 runs (12 atoms, 11×11×11 k-mesh): from 1.7 min (5 steps) to 9.4 min (6 steps) on 16 vCPUs, summing to 37 min."]}}